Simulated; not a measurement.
{"formula": "Cu2CdSnTeSe3", "space_group": "Cm", "property": "quasiparticle band gap", "method": {"name": "G₀W₀ from HSE06 with the DFT code's correction for the incomplete basis, without phonons or spin–orbit coupling", "program": "The DFT code, with the basis correction from", "known_error": "In our tests on 40 compounds of Cu, G₀W₀ from HSE06 with the basis correction and the self-energy's diagonal alone missed 27 measured band gaps by 0.2 eV on average (by 5% in the median) and by 0.9 at worst, and was too wide in 20 and too narrow in 7. It lay from 0.15 eV above to 0.96 eV above the 13 measured optical gaps, which excitons can lower, and differed from them by 14% in the median. Spin–orbit coupling was included in 1 of those tests."}, "notes": ["Spin–orbit coupling on Sn and Te can narrow the gap by tenths of an eV or more where their p or d states form a band edge, above all a degenerate one.", "The remaining notes are on the crystal's structure and ground state.", "r²SCAN+rVV10 puts Cu's and Ag's filled d levels too high, so such a compound's gap is typically 0.6 to 1.1 eV too narrow, and can close."], "values": {"band_gap_eV": 0.8, "gap_type": "direct", "valence_top_at": "Γ", "conduction_bottom_at": "Γ", "least_direct_gap_eV": 0.8, "numerical_error_eV": 0.25, "quasiparticle_weight_at_valence_top": 0.73, "quasiparticle_weight_at_conduction_bottom": 0.77, "gap_between_the_same_states_in_HSE06_eV": 0.6, "gap_between_the_same_states_with_bare_exchange_eV": 6.6, "band_gap_with_spin_orbit_eV": null}, "structure": {"cell": {"a": 8.385, "b": 8.365, "c": 7.141, "beta": 125.45}, "sites": [["Cu", "4b", 0, 0.237, 0], ["Cd", "2a", 0.4948, 0, 0.4763], ["Sn", "2a", 0.98, 0, 0.4839], ["Te", "2a", 0.383, 0, 0.777], ["Se", "2a", 0.8825, 0, 0.7668], ["Se", "4b", 0.352, 0.257, 0.2074]], "relaxed_in": "r²SCAN+rVV10", "starting_structure": "a calculated one from the Open Quantum Materials Database"}, "ground_state": {"method": "r²SCAN+rVV10", "program": "dft", "energy_above_hull_meV_per_atom": 21, "band_gap_eV": 0.0, "band_gap_with_spin_orbit_eV": 0.0, "magnetic_order": "none"}, "notes_on_the_results": {"notes": ["On 64 k-points, with the screening and the empty bands cut off at 100 eV, G₀W₀'s gap is an unconverged 0.49 eV between the final edge states. Extrapolating the mesh, from 32 and 64 points, changes that by +0.06 eV. The DFT code's own correction for the incomplete basis, taken from two further runs on that finer mesh, one without it and one with it and with the program's own choice of bands and screening cutoff, changes it by +0.25 eV. The numerical error is about ±0.25 eV, mostly from the basis. The basis's share of that error isn't measured for this crystal, but is taken as 40% of the correction, and at least 0.25 eV.", "The compact d levels of Cu converge very slowly with the basis in GW, so where they form a band edge, the gap rests on the DFT code's correction for that basis, and may be off by a few tenths of an eV.", "The gap with spin–orbit coupling isn't given. The coupling's effect is taken from r²SCAN's band edges, and without a hybrid the crystal has hardly any gap.", "As is usual, this G₀W₀ takes only the self-energy's diagonal, and linearises the quasiparticle equation. The weights Z are from the runs without the basis correction.", "The DFT code gives the quasiparticle levels and their correction for the basis, and our own scripts extrapolate them in k-points and interpolate them onto a denser mesh of k-points."]}, "run_times": {"this_property": ["G₀W₀@HSE06 quasiparticle energies with their ground state (8 atoms, 32 k-points, 531 bands, 100 eV screening cutoff): 51 s on 16 vCPUs (AMD EPYC).", "G₀W₀@HSE06 quasiparticle energies with their ground state (8 atoms, 4×4×4 k-mesh, 531 bands, 100 eV screening cutoff): 58 s on 60 vCPUs (Intel Xeon).", "r²SCAN+rVV10 single point with band energies (8 atoms, 245 k-points, bands at 22 k-points): 14 s on 16 vCPUs (AMD EPYC).", "G₀W₀@HSE06 quasiparticle energies without the basis correction, with their ground state (8 atoms, 4×4×4 k-mesh, 531 bands, 100 eV screening cutoff): 8.0 min on 4 vCPUs (Intel Xeon).", "G₀W₀@HSE06 quasiparticle energies with the basis correction, with their ground state (8 atoms, 4×4×4 k-mesh, 344 bands, 100 eV screening cutoff): 6.4 min on 4 vCPUs (Intel Xeon).", "r²SCAN single point (8 atoms, 48 k-points): 13 s on 4 vCPUs (AMD EPYC).", "r²SCAN single point (8 atoms, 420 k-points): 29 s on 16 vCPUs (AMD EPYC).", "r²SCAN single point with band energies (8 atoms, 245 k-points, bands at 334 k-points): 28 s on 16 vCPUs (AMD EPYC).", "r²SCAN single point with band energies, 2 runs (8 atoms, 245 k-points): 57 s (bands at 15 k-points) and 79 s (bands at 5 k-points) on 4 vCPUs.", "Together these used 2.6 vCPU-hours."]}}